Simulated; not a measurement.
{"formula": "BaCaGa4O8", "space_group": "P-31m", "property": "phonon spectrum", "method": {"name": "harmonic phonons by finite displacements in r²SCAN", "program": "The DFT code for the forces and phonopy 4.13 for the interpolation, with our own scripts for the force constants and sums", "known_error": "In our tests of r²SCAN on insulators without moments, the highest optical frequency at Γ, without any longitudinal shift, was typically 1.3% from the measured one (91 crystals) and the entropy at 298 K 1.2% (62), with nine in ten within about 6 and 4%, but one soft polar mode was 30% too low."}, "notes": ["The force constants are from frozen waves at 4 distinct wavevectors, on a superlattice that is at least 10 Å across.", "The LO–TO splitting is from Born charges and ε∞ found by perturbation theory with r²SCAN.", "The optical frequencies at Γ are without the shift of the longitudinal modes.", "The sums over the modes are given whether or not the crystal survives to each temperature, and leave out anharmonicity and thermal expansion.", "An instability between the calculated wavevectors could be missed, as could a weak one to a uniform strain.", "The Debye temperature is that of a Debye spectrum with the same mean frequency, and can lie far from the usual one, which rests on the sound waves.", "The dispersion's lines are in the reciprocal axes of the conventional cell, and run from Γ up to the wave that doubles the primitive cell. A point with * is interpolated, which is least sure for the lowest branches, and can make a real mode imaginary. At ζ = 0 the longitudinal modes have their shift for that direction.", "The remaining notes are on the crystal's structure and ground state.", "The gap in r²SCAN is typically 20 to 30% too narrow, by our tests."], "structure": {"cell": {"a": 5.346, "c": 7.74}, "sites": [["Ba", "1a", 0, 0, 0], ["Ca", "1b", 0, 0, 0.5], ["Ga", "4h", "1/3", "2/3", 0.2363], ["O", "2c", "1/3", "2/3", 0], ["O", "6k", 0.3378, 0, 0.3039]], "relaxed_in": "r²SCAN", "starting_structure": "a calculated one from the Open Quantum Materials Database"}, "values": {"has_imaginary_modes": false, "highest_frequency_cm-1": 884, "optical_frequencies_at_gamma_cm-1": [31, 31, 100, 100, 110, 110, 113, 129, 187, 187, 196, 196, 242, 242, 251, 253, 268, 268, 273, 277, 286, 286, 309, 309, 363, 505, 537, 537, 542, 542, 588, 650, 650, 651, 651, 662, 701, 806, 846], "highest_longitudinal_frequency_at_gamma_cm-1": 884, "frequencies_at_zone_boundary_cm-1": {"A": [36, 36, 62, 62, 72, 72, 84, 126, 126, 127, 145, 161, 161, 206, 224, 224, 247, 247, 259, 259, 264, 278, 278, 310, 314, 314, 336, 347, 538, 538, 542, 542, 579, 596, 650, 650, 651, 651, 666, 697, 806, 884], "M": [53, 66, 69, 86, 98, 105, 118, 124, 145, 153, 170, 176, 176, 183, 198, 211, 219, 223, 227, 241, 255, 264, 277, 296, 310, 334, 335, 357, 509, 537, 539, 549, 567, 622, 633, 634, 663, 669, 712, 719, 818, 830], "L": [56, 66, 71, 90, 93, 113, 113, 132, 135, 140, 160, 170, 171, 185, 195, 223, 232, 233, 235, 242, 243, 276, 286, 300, 305, 313, 323, 369, 510, 534, 541, 546, 570, 618, 633, 634, 670, 676, 697, 708, 822, 838]}, "dispersion_cm-1": {"(ζ, 0, 0)": {"ζ = 0": [0, 0, 0, 31, 95, 100, 100, 110, 110, 113, 129, 187, 187, 196, 216, 242, 251, 253, 268, 268, 273, 277, 279, 286, 291, 309, 309, 363, 505, 537, 542, 542, 588, 590, 650, 651, 651, 662, 701, 727, 806, 846], "ζ = 1/4*": [40, 50, 58, 77, 100, 102, 106, 124, 132, 134, 147, 167, 169, 198, 199, 226, 239, 241, 245, 253, 262, 273, 280, 297, 302, 322, 324, 359, 507, 537, 544, 556, 557, 612, 641, 642, 656, 667, 707, 724, 810, 839], "ζ = 1/2": [53, 66, 69, 86, 98, 105, 118, 124, 145, 153, 170, 176, 176, 183, 198, 211, 219, 223, 227, 241, 255, 264, 277, 296, 310, 334, 335, 357, 509, 537, 539, 549, 567, 622, 633, 634, 663, 669, 712, 719, 818, 830]}, "(ζ, ζ, 0)": {"ζ = 0": [0, 0, 0, 31, 95, 100, 100, 110, 110, 113, 129, 187, 187, 196, 216, 242, 251, 253, 268, 268, 273, 277, 279, 286, 291, 309, 309, 363, 505, 537, 542, 542, 588, 590, 650, 651, 651, 662, 701, 727, 806, 846], "ζ = 1/3*": [42, 64, 64, 91, 94, 94, 129, 129, 133, 142, 174, 174, 174, 193, 193, 209, 221, 221, 230, 246, 246, 269, 286, 286, 321, 325, 325, 365, 523, 523, 540, 540, 573, 629, 630, 633, 668, 668, 715, 715, 823, 823], "ζ = 1/2": [53, 66, 69, 86, 98, 105, 118, 124, 145, 153, 170, 176, 176, 183, 198, 211, 219, 223, 227, 241, 255, 264, 277, 296, 310, 334, 335, 357, 509, 537, 539, 549, 567, 622, 633, 634, 663, 669, 712, 719, 818, 830]}, "(0, 0, ζ)": {"ζ = 0": [0, 0, 0, 31, 31, 100, 100, 110, 110, 124, 129, 187, 187, 196, 196, 242, 242, 251, 268, 268, 273, 277, 286, 286, 309, 309, 328, 363, 537, 537, 542, 542, 588, 589, 650, 650, 651, 651, 662, 701, 806, 884], "ζ = 1/4*": [28, 28, 41, 41, 56, 88, 88, 120, 120, 125, 137, 171, 171, 214, 214, 226, 243, 243, 266, 266, 269, 281, 281, 297, 312, 312, 331, 357, 537, 537, 542, 542, 582, 594, 650, 650, 651, 651, 664, 699, 806, 884], "ζ = 1/2": [36, 36, 62, 62, 72, 72, 84, 126, 126, 127, 145, 161, 161, 206, 224, 224, 247, 247, 259, 259, 264, 278, 278, 310, 314, 314, 336, 347, 538, 538, 542, 542, 579, 596, 650, 650, 651, 651, 666, 697, 806, 884]}}, "density_of_states": {"bin_width_cm-1": 50, "percent_of_modes": [2, 10, 12, 11, 11, 11, 7, 2, 0, 0, 9, 3, 7, 6, 4, 0, 4, 1]}, "mean_frequency_cm-1": 344, "mean_frequency_by_element_cm-1": {"Ba": 85, "Ca": 226, "Ga": 256, "O": 435}, "debye_temperature_of_the_mean_frequency_K": 660, "widest_gap_cm-1": 127, "branch_groups": [{"branches": 27, "range_cm-1": [0, 337], "kinetic_energy_percent": {"O": 40, "Ga": 38, "Ba": 11, "Ca": 11}}, {"branches": 1, "range_cm-1": [347, 378], "kinetic_energy_percent": {"O": 74, "Ga": 20}}, {"branches": 12, "range_cm-1": [505, 727], "kinetic_energy_percent": {"O": 87, "Ga": 13}}, {"branches": 2, "range_cm-1": [806, 884], "kinetic_energy_percent": {"O": 95}}], "zero_point_energy_meV_per_atom": 63.9, "vibrational_free_energy_meV_per_atom": {"50 K": 64, "100 K": 61, "200 K": 50, "298 K": 31, "600 K": -65, "1000 K": -247}, "vibrational_entropy_J_per_K_mol_atoms": {"50 K": 2.1, "100 K": 6.6, "200 K": 15.3, "298 K": 22.3, "600 K": 37.3, "1000 K": 49.5}, "isochoric_heat_capacity_J_per_K_mol_atoms": {"50 K": 4.0, "100 K": 9.4, "200 K": 15.8, "298 K": 19.3, "600 K": 23.1, "1000 K": 24.2}, "isochoric_specific_heat_at_298_K_J_per_g_K": 0.461, "mean_on_site_force_constant_N_per_m": {"Ba": 76, "Ca": 135, "Ga": 382, "O": 231}, "rms_displacement_along_one_axis_at_298_K_Å": {"Ba": 0.103, "Ca": 0.079, "Ga": 0.075, "O": 0.122}, "rms_displacement_along_one_axis_at_0_K_Å": {"Ba": 0.041, "Ca": 0.046, "Ga": 0.037, "O": 0.064}, "rms_displacement_by_axis_at_298_K_Å": {"Ba": {"c": 0.083, "perpendicular to c": 0.112}, "Ca": {"c": 0.07, "perpendicular to c": 0.083}, "Ga": {"c": 0.079, "perpendicular to c": 0.072}, "O": {"c": 0.102, "perpendicular to c": 0.132}}}, "ground_state": {"method": "r²SCAN", "program": "dft", "energy_above_hull_meV_per_atom": 0, "magnetic_order": "none"}, "notes_on_the_results": {"notes": ["The zone's boundary is listed only where a wave doubles the cell. The softest mode there has 67% of its kinetic energy on Ba and 27% on O, and moves the atoms mostly perpendicular to c. O moves furthest."]}, "run_times": {"this_property": ["r²SCAN single point, 13 runs (14 atoms, 96 k-points): 12 to 25 s each on 4 vCPUs (AMD EPYC), summing to 4.8 min.", "r²SCAN single point, 32 runs (28 atoms, 48 k-points): 11 to 19 s each on 16 vCPUs (AMD EPYC), summing to 8.3 min.", "r²SCAN DFPT permittivity and Born charges with their ground state (14 atoms, 48 k-points, further k-points of its own for the field's response): 10 s on 16 vCPUs (AMD EPYC).", "phonopy, phonon spectrum and thermal properties from given force constants (14 atoms): 4 s on 4 vCPUs (AMD EPYC).", "phonopy, phonon density of states from given force constants (14 atoms): 2 s on 4 vCPUs (AMD EPYC).", "phonopy, phonon dispersion from given force constants (14 atoms): 1 s on 4 vCPUs (AMD EPYC).", "Together these used 2.6 vCPU-hours."]}}